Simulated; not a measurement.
{"material": "amorphous SiO₂/largely crystalline HfO₂ with an oxide layer of 50% P and 50% V, at 10.9×10¹⁴ cations/cm²", "family": "thinner and thicker dipole layers between amorphous silica and largely crystalline hafnia", "design": {"dopant": "P", "codopant": "V", "share": 50, "cations": 12}, "added_cations_1e14_per_cm2": {"P": 5.44, "V": 5.44}, "method": "Learned potentials made this structure. NEP89 quenched the two films, and PET-MAD relaxed them, and then, with every mass set to 25 u, melted the middle of the stack at 5000 K, held it at 3200 K for 4.5 ps, cooled it to 1400 K in 9 ps and then to 100 K, and relaxed it. r²SCAN at 500 eV (PAW, Γ point, dipole correction) then relaxed it for up to 12 steps, towards 0.12 eV/Å. Atoms tagged 0 stayed where the potentials put them, and those tagged 2 moved as one body. The undoped stacks' and crystalline oxides' values were calculated beforehand in the DFT code, with the same PAW files. A threshold shift is the vacuum step of a blank, which is the same stack with a layer of HfO₂, less this stack's. In trials with P alone, at eight cations a cell, no chain of bonds joined the silica to the hafnia in 3 of 16 cells. The shift of such a cell is that of two separate faces with the oxide between them, and not of a bonded gate stack. The blank's layer has as many cations as this one. What HSE06 adds to the blank is taken from a blank with eight. No cell was tested for whether bonds still join the silica to the hafnia.", "check_against_measurements": "At this dose the method failed its check. With La, Al and Y, mean shifts from the blank were 0.37 V off, where predicting no shift gives 0.29, though the three came out in the measured order. From the stack with no layer, which wasn't the check's zero, they were 0.20 V off. The measured values were interpolated or scaled from other doses, and the other elements and quantities are unchecked at this one. No measured shift was compared for P. No measured shift was compared for V.", "limits": "There is no silicon channel, gate metal or fixed charge, and the layer was put at the interface by hand. The potentials have no explicit long-range electrostatics. PET-MAD's energies favour large dipoles more than r²SCAN's do, so it probably exaggerates differences between layers. The slab's free faces can set its gap. The melt's height is fixed by an assumed volume for each oxide, which the added thickness mostly repeats.", "note": "This is one small glass. Its step scatters from glass to glass by 0.6 to 1.2 V, depending on the layer, so only the mean of many is a prediction. A state's shares are as the DFT code divides it among the atoms, and another division would give other shares.", "zero_of_the_shifts": "The blank only adds HfO₂ to HfO₂, which should shift nothing, yet its vacuum step lies 0.41 ± 0.05 V from that of the stack with no layer, for an unknown cause. So the zero of these shifts is unsure by about that much, and those from the blank were mostly more negative than the measured ones.", "r2SCAN": {"vacuum_step_hafnia_less_silica_eV": -1.083, "slab_gap_eV": 2.32, "highest_filled_state_shares": {"O": 0.94, "Si": 0.0, "Hf": 0.05, "P": 0.0, "V": 0.0}, "lowest_empty_state_shares": {"O": 0.25, "Si": 0.02, "Hf": 0.0, "P": 0.01, "V": 0.73}, "threshold_shift_V": -0.673, "largest_force_left_eV_per_angstrom": 0.073, "dopants": {"P": {"effective_coordination_number": 3.93, "oxygen_bond_angstrom": 1.536, "share_of_its_oxygens_on_Si": 0.13, "share_of_its_oxygens_on_Hf": 0.48}, "V": {"effective_coordination_number": 3.54, "oxygen_bond_angstrom": 1.704, "share_of_its_oxygens_on_Si": 0.22, "share_of_its_oxygens_on_Hf": 0.3}}, "Si_O_Si_bridges": 43, "oxygens_on_one_Si": 10, "O_O_bonds": 0}, "structure_from_the_learned_potentials": {"cell_angstrom": [10.5, 10.5, 32.0], "elements": "O O O O O O O O O Si O O Si Si O Si Si Si O O O O O O O Si O O O O O Si O O O O O O O O O O Si Si Si O Si O O O Si O O O Si Si O O Si Si Si O Si O Si Si O O Si O Si Si O Hf O O Hf Hf Hf O O Hf Hf O O O O Hf O O O O Hf Hf Hf Hf Hf O O O O Hf Hf O O O Hf O Hf O O O Hf Hf O O Hf O O Hf O Hf O O O Hf Hf O O O O O O Hf O O O O O O O O O O P V O O O O O O O V O O O O O O O O P O P P O O O O O V O O P O O P O O V V O O O V", "tags": "011011101101010001010010001001110010000111001101111111010001000001001111211122121221111211221111112221122222122211212222221212211111221222121111111111111111111111111111111111111111111111", "positions_angstrom": [[2.528, 2.356, 7.848], [3.196, 4.236, 15.163], [9.656, 0.33, 10.46], [9.384, 2.866, 5.575], [1.521, 10.079, 14.884], [1.087, 5.911, 10.434], [9.658, 10.201, 13.864], [5.701, 1.542, 8.233], [5.159, 1.477, 10.655], [1.694, 7.402, 10.045], [9.777, 0.232, 5.845], [9.006, 8.165, 10.434], [1.121, 2.605, 8.622], [9.695, 3.979, 14.03], [4.651, 5.591, 5.306], [5.046, 5.304, 8.46], [5.757, 1.38, 6.621], [9.877, 9.365, 9.824], [10.267, 6.33, 7.661], [8.857, 1.748, 12.325], [6.161, 8.542, 7.963], [0.676, 4.146, 8.466], [5.168, 9.161, 10.372], [8.3, 8.687, 6.294], [2.06, 7.514, 8.446], [2.782, 2.344, 6.23], [2.745, 9.803, 12.584], [6.246, 7.569, 5.52], [6.214, 5.723, 7.428], [0.876, 8.134, 13.258], [0.851, 8.807, 10.149], [8.296, 6.739, 10.565], [2.756, 3.814, 5.542], [6.211, 10.37, 6.146], [7.58, 2.26, 10.021], [10.495, 1.789, 7.781], [9.468, 9.701, 8.3], [2.093, 6.323, 6.136], [4.251, 1.66, 6.007], [2.752, 7.586, 11.263], [1.23, 2.672, 10.26], [6.846, 7.009, 9.971], [6.706, 8.83, 6.466], [8.045, 3.649, 6.162], [2.416, 8.227, 12.704], [10.243, 8.282, 15.681], [3.29, 5.213, 6.124], [5.853, 7.418, 14.211], [9.796, 2.427, 14.511], [4.599, 6.702, 9.209], [2.199, 0.393, 13.655], [5.537, 3.977, 9.352], [7.237, 10.444, 11.154], [5.713, 5.023, 13.799], [1.117, 7.121, 7.175], [8.327, 1.119, 10.945], [1.428, 1.684, 5.581], [7.371, 4.934, 5.334], [9.78, 4.975, 8.427], [9.953, 1.244, 13.416], [6.162, 5.963, 5.823], [6.855, 2.518, 6.185], [9.676, 9.382, 6.729], [8.59, 4.231, 7.602], [10.389, 1.69, 6.149], [5.672, 7.934, 9.39], [3.717, 4.89, 7.654], [0.492, 8.458, 6.484], [5.627, 0.005, 11.208], [9.032, 5.486, 9.812], [5.986, 2.404, 9.569], [0.261, 9.127, 14.447], [3.586, 9.156, 26.694], [10.069, 6.479, 16.384], [7.552, 2.894, 22.644], [3.098, 7.988, 22.445], [1.838, 2.756, 26.264], [1.838, 8.005, 26.262], [8.851, 4.417, 22.216], [7.089, 6.716, 26.631], [1.78, 1.21, 21.802], [3.587, 5.341, 25.164], [5.338, 8.004, 26.263], [4.169, 7.941, 18.503], [7.15, 2.86, 18.675], [6.9, 4.467, 20.739], [7.206, 5.295, 23.116], [0.091, 0.091, 25.163], [10.197, 2.833, 22.695], [3.172, 4.806, 17.618], [0.085, 3.906, 26.688], [5.336, 9.471, 24.875], [1.691, 2.802, 22.756], [5.252, 0.939, 22.245], [5.278, 7.877, 22.573], [1.84, 9.681, 22.246], [5.416, 4.543, 22.435], [5.606, 9.404, 21.299], [0.088, 6.717, 26.63], [3.589, 1.466, 26.637], [1.838, 4.22, 24.872], [7.103, 9.573, 19.956], [2.474, 3.851, 19.356], [8.84, 9.475, 24.87], [1.84, 1.494, 24.682], [8.841, 6.746, 24.676], [8.838, 2.754, 26.257], [0.088, 9.158, 26.688], [8.733, 1.316, 22.399], [7.085, 3.905, 26.684], [5.334, 1.492, 24.676], [7.089, 1.465, 26.627], [9.088, 8.645, 22.832], [1.837, 6.353, 22.381], [5.338, 6.743, 24.679], [7.482, 7.739, 19.19], [5.336, 2.755, 26.258], [8.837, 4.223, 24.869], [8.843, 1.495, 24.675], [0.087, 5.34, 25.162], [1.84, 6.742, 24.679], [7.088, 0.088, 25.162], [10.378, 10.431, 23.101], [3.588, 3.908, 26.69], [0.617, 4.482, 18.943], [7.087, 5.34, 25.162], [3.588, 0.09, 25.168], [0.473, 8.006, 22.432], [6.808, 1.235, 20.637], [7.078, 0.294, 23.124], [4.507, 2.765, 22.344], [3.676, 10.464, 23.068], [1.84, 9.469, 24.87], [8.839, 8.007, 26.259], [8.707, 9.842, 21.276], [3.587, 6.715, 26.634], [0.088, 1.466, 26.634], [5.335, 4.221, 24.868], [3.525, 5.265, 23.127], [7.088, 9.156, 26.687], [5.191, 6.309, 21.503], [2.113, 2.001, 18.991], [0.114, 5.349, 23.05], [7.284, 7.939, 22.77], [7.85, 1.799, 19.588], [6.156, 4.256, 19.28], [1.718, 6.179, 16.119], [4.233, 6.295, 15.848], [5.907, 9.949, 18.399], [2.613, 4.278, 11.958], [1.99, 9.69, 20.247], [4.202, 8.747, 15.703], [5.691, 0.423, 15.282], [4.713, 9.071, 17.547], [9.482, 5.544, 20.516], [10.185, 4.87, 15.25], [3.382, 7.429, 13.767], [8.144, 4.409, 13.698], [5.482, 2.382, 13.659], [3.491, 1.19, 14.191], [8.959, 2.414, 20.454], [4.596, 3.87, 19.707], [5.065, 0.932, 14.071], [1.039, 1.297, 12.973], [4.503, 7.53, 14.856], [0.177, 5.831, 19.58], [10.44, 6.776, 18.413], [5.247, 0.006, 12.802], [3.387, 10.348, 17.926], [1.385, 6.378, 20.382], [8.232, 6.241, 17.286], [1.212, 4.262, 11.263], [8.334, 6.694, 14.782], [2.096, 4.092, 21.314], [2.972, 5.365, 16.219], [0.027, 4.185, 12.586], [4.177, 0.86, 20.361], [7.066, 6.964, 17.918], [6.133, 5.765, 18.41], [8.26, 0.567, 18.831], [4.988, 3.81, 14.696], [2.868, 0.457, 19.433], [7.998, 6.486, 12.143], [5.743, 3.682, 16.076], [6.289, 7.825, 16.968], [7.368, 6.006, 13.698]]}, "structure_after_r2SCAN": {"cell_angstrom": [10.5, 10.5, 32.0], "elements": "O O O O O O O O O Si O O Si Si O Si Si Si O O O O O O O Si O O O O O Si O O O O O O O O O O Si Si Si O Si O O O Si O O O Si Si O O Si Si Si O Si O Si Si O O Si O Si Si O Hf O O Hf Hf Hf O O Hf Hf O O O O Hf O O O O Hf Hf Hf Hf Hf O O O O Hf Hf O O O Hf O Hf O O O Hf Hf O O Hf O O Hf O Hf O O O Hf Hf O O O O O O Hf O O O O O O O O O O P V O O O O O O O V O O O O O O O O P O P P O O O O O V O O P O O P O O V V O O O V", "tags": "011011101101010001010010001001110010000111001101111111010001000001001111211122121221111211221111112221122222122211212222221212211111221222121111111111111111111111111111111111111111111111", "positions_angstrom": [[2.528, 2.356, 7.848], [3.568, 4.433, 14.83], [9.743, 0.393, 10.416], [9.384, 2.866, 5.575], [1.826, 10.275, 14.779], [1.124, 5.977, 10.434], [9.936, 10.272, 13.799], [5.701, 1.542, 8.233], [5.224, 1.467, 10.653], [1.741, 7.456, 10.048], [9.777, 0.232, 5.845], [9.091, 8.188, 10.373], [1.121, 2.605, 8.622], [9.978, 4.043, 14.051], [4.651, 5.591, 5.306], [5.046, 5.304, 8.46], [5.757, 1.38, 6.621], [9.945, 9.416, 9.809], [10.267, 6.33, 7.661], [8.984, 1.789, 12.296], [6.161, 8.542, 7.963], [0.676, 4.146, 8.466], [5.255, 9.16, 10.39], [8.3, 8.687, 6.294], [2.06, 7.514, 8.446], [2.782, 2.344, 6.23], [2.936, 9.955, 12.425], [6.246, 7.569, 5.52], [6.214, 5.723, 7.428], [1.218, 8.223, 13.313], [0.925, 8.88, 10.146], [8.39, 6.768, 10.52], [2.756, 3.814, 5.542], [6.211, 10.37, 6.146], [7.624, 2.296, 10.005], [10.495, 1.789, 7.781], [9.468, 9.701, 8.3], [2.093, 6.323, 6.136], [4.251, 1.66, 6.007], [2.864, 7.652, 11.195], [1.253, 2.675, 10.249], [6.91, 7.024, 10.001], [6.706, 8.83, 6.466], [8.045, 3.649, 6.162], [2.692, 8.368, 12.625], [10.61, 8.48, 15.72], [3.29, 5.213, 6.124], [6.33, 7.526, 14.017], [10.022, 2.476, 14.472], [4.644, 6.699, 9.23], [2.423, 0.566, 13.499], [5.546, 3.975, 9.341], [7.347, 10.473, 11.097], [6.054, 5.152, 13.506], [1.117, 7.121, 7.175], [8.415, 1.173, 10.923], [1.428, 1.684, 5.581], [7.371, 4.934, 5.334], [9.78, 4.975, 8.427], [10.146, 1.324, 13.343], [6.162, 5.963, 5.823], [6.855, 2.518, 6.185], [9.676, 9.382, 6.729], [8.59, 4.231, 7.602], [10.389, 1.69, 6.149], [5.724, 7.926, 9.404], [3.717, 4.89, 7.654], [0.492, 8.458, 6.484], [5.738, 0.008, 11.191], [9.067, 5.476, 9.802], [6.022, 2.411, 9.563], [0.578, 9.276, 14.438], [4.599, 9.461, 26.386], [10.559, 6.597, 16.233], [8.641, 3.151, 22.145], [4.075, 8.266, 22.149], [2.85, 3.06, 25.956], [2.85, 8.309, 25.954], [9.898, 4.69, 22.145], [8.102, 7.02, 26.322], [2.821, 1.486, 21.56], [4.599, 5.645, 24.856], [6.35, 8.308, 25.954], [4.821, 8.083, 18.343], [8.133, 2.971, 18.245], [7.255, 4.41, 20.292], [8.151, 5.516, 22.807], [1.104, 0.395, 24.855], [11.241, 3.068, 22.318], [3.634, 4.986, 17.279], [1.098, 4.211, 26.38], [6.349, 9.775, 24.566], [2.764, 3.132, 22.426], [6.238, 1.185, 21.852], [6.253, 8.18, 22.32], [2.823, 9.972, 22.015], [6.343, 4.812, 22.138], [6.581, 9.654, 21.002], [1.101, 7.021, 26.322], [4.601, 1.771, 26.328], [2.851, 4.524, 24.564], [8.011, 9.688, 19.593], [3.182, 3.9, 18.962], [9.852, 9.779, 24.562], [2.852, 1.798, 24.374], [9.853, 7.05, 24.368], [9.85, 3.058, 25.949], [1.101, 9.462, 26.38], [9.78, 1.55, 21.932], [8.097, 4.209, 26.375], [6.347, 1.796, 24.368], [8.101, 1.769, 26.319], [10.046, 8.932, 22.527], [2.818, 6.671, 22.04], [6.35, 7.047, 24.371], [8.098, 7.769, 18.947], [6.348, 3.059, 25.949], [9.849, 4.528, 24.561], [9.856, 1.799, 24.366], [1.1, 5.644, 24.854], [2.853, 7.046, 24.371], [8.1, 0.393, 24.853], [11.345, 10.714, 22.767], [4.6, 4.212, 26.382], [1.311, 4.634, 18.77], [8.099, 5.644, 24.854], [4.6, 0.394, 24.86], [1.446, 8.269, 22.224], [7.73, 1.399, 20.214], [8.108, 0.6, 22.783], [5.435, 3.004, 22.023], [4.716, 10.712, 22.771], [2.853, 9.773, 24.562], [9.851, 8.311, 25.95], [9.646, 10.003, 20.899], [4.6, 7.02, 26.326], [1.1, 1.77, 26.326], [6.348, 4.526, 24.56], [4.446, 5.488, 22.817], [8.101, 9.46, 26.379], [6.169, 6.601, 21.274], [2.738, 2.05, 18.728], [1.214, 5.574, 22.779], [8.25, 8.209, 22.538], [8.784, 1.86, 19.128], [6.825, 4.171, 18.73], [2.176, 6.402, 15.807], [4.687, 6.444, 15.577], [6.63, 10.013, 18.165], [2.77, 4.319, 11.768], [2.818, 9.858, 20.034], [4.753, 8.895, 15.517], [5.9, 0.73, 15.216], [5.397, 9.17, 17.355], [10.227, 5.697, 20.38], [10.633, 4.912, 15.199], [3.866, 7.672, 13.543], [8.423, 4.51, 13.828], [5.749, 2.468, 13.371], [3.722, 1.383, 13.994], [9.99, 2.328, 19.933], [5.298, 3.566, 18.823], [5.29, 1.09, 13.948], [1.219, 1.427, 12.844], [4.968, 7.696, 14.644], [0.886, 5.983, 19.384], [11.001, 6.895, 18.229], [5.454, 0.007, 12.808], [4.12, 10.493, 17.662], [2.069, 6.619, 20.134], [8.756, 6.19, 17.115], [1.317, 4.303, 11.187], [8.856, 6.864, 14.636], [3.129, 4.329, 20.883], [3.402, 5.547, 15.898], [0.219, 4.228, 12.558], [5.021, 1.033, 20.04], [7.606, 6.981, 17.713], [6.61, 5.838, 18.153], [9.049, 0.587, 18.354], [5.347, 3.941, 14.394], [3.659, 0.615, 19.176], [8.297, 6.491, 12.1], [6.11, 3.839, 15.779], [6.89, 7.872, 16.732], [7.754, 6.153, 13.688]]}, "run_times": ["melt and quench of 2 cells with the learned potential PET-MAD, 64 runs (186 atoms): 2,482 to 6,458 s each on 4 vCPUs (AMD EPYC, Intel Xeon).", "r²SCAN relaxation, 127 runs (186 atoms): 178 to 1,046 s each on 16 vCPUs (AMD EPYC, Intel Xeon).", "HSE06 single point, 4 runs (186 atoms): 775 to 1,343 s each on 16 vCPUs (AMD EPYC, Intel Xeon)."]}